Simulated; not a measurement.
{"formula": "Cu2TeSe", "space_group": "R3m", "property": "relaxed structure and formation energy", "method": {"name": "r²SCAN", "program": "dft", "known_error": "On compounds other than oxides and halides in our tests, it missed measured formation enthalpies by 0.06 eV per atom and volumes by 1.6% on average. Its competing phases and elements may have used any of our builds. Put on one zero, their energies agreed within 0.13 meV per atom in nine of ten, but about one magnetic run in fifty ended in another state."}, "notes": ["A learned potential took the relaxation's first steps, and DFT finished it. No distortion of lower symmetry was looked for, except any that an order of spins or orbitals brings, so the crystal may be unstable against one.", "The values with spin–orbit coupling rest on a further run, with no atom moved. All the others leave it out.", "The hull is built from a list of measured and predicted phases of these elements, in the same method. Most of those were relaxed by a learned potential and then loosely by DFT, which in a few left the potential's cell as it was.", "In our tests the cohesive energies of 22 transition metals missed by 0.4 eV per atom on average, and a compound carries its elements' errors in proportion.", "The states at the Fermi level are averaged over about 0.1 eV.", "A label such as Cu1 counts that element's sites, in the structure's order.", "The formation energy is relative to fcc Cu, trigonal Te and trigonal Se."], "structure": {"cell": {"a": 3.966, "c": 19.711}, "sites": [["Cu", "3a", 0, 0, 0], ["Cu", "3a", 0, 0, 0.4838], ["Te", "3a", 0, 0, 0.6133], ["Se", "3a", 0, 0, 0.1182]], "relaxed_in": "r²SCAN", "before_relaxation": {"source": "a calculated one from the Alexandria database", "space_group": "R3m", "cell": {"a": 3.992, "c": 19.986}, "sites": [["Cu", "3a", 0, 0, 0], ["Cu", "3a", 0, 0, 0.4838], ["Te", "3a", 0, 0, 0.6128], ["Se", "3a", 0, 0, 0.1179]]}}, "values": {"formation_energy_eV_per_atom": -0.117, "energy_above_hull_meV_per_atom": 30, "cohesive_energy_eV_per_atom": 3.26, "band_gap_eV": 0.0, "states_at_fermi_level_per_eV_per_atom": 0.8, "unenhanced_sommerfeld_coefficient_mJ_per_K2_per_mol_of_atoms": 1.87, "density_g_per_cm3": 6.19, "volume_Å3_per_atom": 22.38, "magnetic_order": "none", "formation_energy_with_spin_orbit_eV_per_atom": -0.117, "band_gap_with_spin_orbit_eV": 0.0, "states_at_fermi_level_with_spin_orbit_per_eV_per_atom": 0.78, "dimensions_of_bonding": 3, "is_polar": true, "nearest_neighbours_Å": {"Cu–Se": 2.33, "Cu–Te": 2.52}, "neighbours": {"Cu1": "1 Se at 2.33 Å and 3 Te at 2.52 Å [CuSeTe₃ tetrahedron, angles 104 to 115°]", "Cu2": "3 Se at 2.38 Å and 1 Te at 2.55 Å [CuSe₃Te tetrahedron, angles 106 to 113°]", "Te": "4 Cu (3 at 2.52 and 1 at 2.55 Å)", "Se": "4 Cu (1 at 2.33 and 3 at 2.38 Å)"}, "shortest_distances_of_other_pairs_Å": {"Cu–Cu": 3.75}, "lowest_mixture_of_other_formulas": [{"formula": "CuSe", "space_group": "P-3m1", "share_of_atoms": 0.5, "formation_energy_eV_per_atom": -0.203, "structure_is_from": "our own calculations"}, {"formula": "CuTe", "space_group": "C2/m", "share_of_atoms": 0.5, "formation_energy_eV_per_atom": -0.091, "structure_is_from": "our own calculations"}], "energy_above_that_mixture_meV_per_atom": 30}, "notes_on_the_results": {"notes": ["Through its 3 Te and 1 Se, Cu1 shares corners with 12 Cu (Cu–Se/Te–Cu 104 to 115°). Through its 1 Te and 3 Se, Cu2 shares corners with 12 Cu (Cu–Se/Te–Cu 106 to 115°).", "Another structure of this formula, one from Alexandria in space group I-42d, lies 5 meV per atom below the crystal. That structure has a formation energy of −0.122 eV per atom and 22.4 Å³ per atom, and is listed with 8 atoms in its primitive cell. On its own mesh of k-points, that structure's gap is zero in r²SCAN.", "The CuTe in the mixture lies 12 meV per atom below a measured form, which is in space group Pmmn (COD 1526237).", "No lower state came from starting with parallel or opposed spins. The first, coarse run had moments, which died in the relaxation."]}, "run_times": {"relaxation_and_ground_state": ["The learned potential PET-MAD, first guess at the structure, which DFT may not use (4 atoms): 15 s on 4 vCPUs (AMD EPYC).", "r²SCAN single point, 10 runs: from 7 s (4 atoms, 108 k-points, spin-polarised) to 30 s (8 atoms, 196 k-points, spin-polarised, light settings) on 4 vCPUs (AMD EPYC), summing to 2.4 min.", "r²SCAN relaxation, 2 runs (4 atoms, 500 k-points, spin-polarised, 6 steps): 28 s each on 4 vCPUs (AMD EPYC).", "r²SCAN relaxation (4 atoms, 2,704 k-points, 6 steps): 20 s on 16 vCPUs (AMD EPYC).", "r²SCAN single point with band energies (4 atoms, 500 k-points, bands at 266 k-points): 15 s on 4 vCPUs (AMD EPYC).", "r²SCAN single point with density of states (4 atoms, 1,728 k-points): 14 s on 4 vCPUs (AMD EPYC).", "r²SCAN+SOC single point with density of states (4 atoms, 1,728 k-points): 27 s on 16 vCPUs (AMD EPYC).", "Together these used 29 vCPU-minutes."]}}